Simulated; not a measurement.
{"formula": "Y2Cu3ZnGe4", "space_group": "P-4m2", "property": "electric field gradients and quadrupole couplings", "method": {"name": "r²SCAN", "program": "dft", "known_error": "In our tests on 74 crystals, 83 quadrupole couplings of various elements lay typically 10% from the measured ones, and within 25% four times in five, though small ones can be far off."}, "notes": ["The gradients are for atoms at rest. Vzz is the tensor's principal value of largest size. A coupling is the size of eQVzz/h, for the isotope's tabulated quadrupole moment Q (Stone, IAEA, INDC(NDS)-0833, 2021). A site's number counts its element's sites in the structure's order."], "caution": "Some of these results are doubtful; see the notes after them.", "structure": {"cell": {"a": 4.046, "c": 10.431}, "sites": [["Y", "2g", 0, 0.5, 0.2501], ["Cu", "1a", 0, 0, 0], ["Cu", "2g", 0, 0.5, 0.6347], ["Zn", "1b", 0.5, 0.5, 0], ["Ge", "1c", 0.5, 0.5, 0.5], ["Ge", "1d", 0, 0, 0.5], ["Ge", "2g", 0, 0.5, 0.859]], "relaxed_in": "r²SCAN", "starting_structure": "a calculated one from the Alexandria database"}, "values": {"sites": {"Y": {"Vzz_1e21_V_per_m2": 3.91, "asymmetry": 0.14}, "Cu1": {"Vzz_1e21_V_per_m2": -1.32, "asymmetry": 0.0, "Vzz_axis": "along c", "isotope": "63Cu", "quadrupole_coupling_size_MHz": 7.0, "highest_NQR_line_MHz": 3.5}, "Cu2": {"Vzz_1e21_V_per_m2": -1.8, "asymmetry": 0.09, "Vzz_axis": "along c (towards a neighbouring Ge)", "isotope": "63Cu", "quadrupole_coupling_size_MHz": 9.59, "highest_NQR_line_MHz": 4.8}, "Zn": {"Vzz_1e21_V_per_m2": -1.95, "asymmetry": 0.0, "isotope": "67Zn", "quadrupole_coupling_size_MHz": 5.74, "highest_NQR_line_MHz": 1.72}, "Ge1": {"Vzz_1e21_V_per_m2": -11.8, "asymmetry": 0.0, "isotope": "73Ge", "quadrupole_coupling_size_MHz": 56.0, "highest_NQR_line_MHz": 9.34}, "Ge2": {"Vzz_1e21_V_per_m2": -12.0, "asymmetry": 0.0, "isotope": "73Ge", "quadrupole_coupling_size_MHz": 56.8, "highest_NQR_line_MHz": 9.47}, "Ge3": {"Vzz_1e21_V_per_m2": 1.79, "asymmetry": 0.82, "isotope": "73Ge", "quadrupole_coupling_size_MHz": 8.51, "highest_NQR_line_MHz": 1.34}}}, "ground_state": {"method": "r²SCAN", "program": "dft", "energy_above_hull_meV_per_atom": 35, "magnetic_order": "none"}, "notes_on_the_results": {"notes": ["By Löwdin's projections, Cu1's d orbitals hold 9.73 electrons, and dxy + dx²−y² − (dxz + dyz)/2 − dz² is +0.03, with z along the axis of Vzz; Cu2's d orbitals hold 9.69 electrons, and dxy + dx²−y² − (dxz + dyz)/2 − dz² is +0.01, with z along the axis of Vzz. These counts move charge from anions to cations, so they compare only between sites with like neighbours, and to about 0.03 electron. A positive imbalance makes Vzz more positive, but uneven p orbitals, which aren't counted, often outweigh it.", "At Y, Zn, Ge1, Ge2 and Ge3, a coarser mesh of k-points may change the gradient by up to a quarter, or by 0.04 × 10²¹ V/m² where it is small.", "Where the asymmetry is near 1, Vzz's sign and axis say little."]}, "run_times": {"this_property": ["r²SCAN single point with electric field gradients, 2 runs (10 atoms): 26 s (1,152 k-points) and 39 s (2,250 k-points) on 16 vCPUs (AMD EPYC).", "r²SCAN single point (10 atoms, 486 k-points): 54 s on 4 vCPUs (AMD EPYC).", "Together these used 21 vCPU-minutes."]}}